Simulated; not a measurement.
{"property": "adsorption energy", "adsorbate": "Hdmamp", "adsorbate_name": "1-dimethylamino-2-methyl-2-propanol", "adsorbate_formula": "C6H15NO", "surface": "α-cristobalite SiO₂(101) with 4.9 single silanols per nm²", "series": ["Adsorption of Hdmamp on the metals, nitrides and oxides that meet in selective deposition, changing the surface"], "definition": "The energy of the slab with one adsorbate, less those of the relaxed clean slab and the free adsorbate, so that a negative one means binding. It has no zero-point, thermal or spin–orbit term.", "method": "Plane-wave PAW DFT, with a dipole correction and Gaussian smearing of 0.01 eV, extrapolated to none. r²SCAN+rVV10 relaxed the slabs at a cutoff of 570 eV with the Γ point. rev-vdW-DF2, RPBE-D3, HSE06-D3 and ωB97M-V are self-consistent single points on those structures, at 510 eV (570 for ωB97M-V). D3 is the dftd3 library's, with zero damping for RPBE and Becke–Johnson damping for HSE06. The free adsorbate is in a box, at Γ, relaxed from a conformer that the learned potential OrbMol chose. The DFT code's cutoffs are the middle of a smooth edge, and its single points have its search for lower electronic states. The slab's runs have no spin, and that with the adsorbate was tested for a magnetic state.", "slab": "The slab was cut from the bulk crystal, with two sheets of tetrahedra. Its lowest layers are held at the bulk's places, and their cut bonds are capped with H. Its top was annealed with the learned potential PET-MAD-S 1.6, and r²SCAN+rVV10 then chose among several forms. Its cell has 64 O, 32 Si and 16 H, and one adsorbate on one side, which is 0.61 per nm².", "search": "The learned potential PET-MAD with D3 and another learned potential proposed poses from 240 starts and 48 further moves. DFT took a few steps in 10 trials, and went on to relax 4. The search was for the whole molecule, and didn't look for its reactions, whose products may lie much lower. Starts were put in contact, so a barrier may lie between the gas and a structure here.", "known_errors": "Against 14 measured energies of small molecules on hydroxylated silica, r²SCAN+rVV10 failed our check. It missed them by 0.51 eV on average (95% of their mean), mostly binding too strongly, and changes between like cases by 0.30 eV (326%). The other methods' errors in the energies were 83% in rev-vdW-DF2, 78% in RPBE-D3, 101% in HSE06-D3 and 93% in ωB97M-V. All but one of those cases set a powder against the best site of a small patch of glass, which has deep hollows and strained Si. They leave out additions across a Si–O bond, by a rule made after the first results. On quartz, the one crystal, r²SCAN+rVV10's error was 5%. In 76 adsorptions of molecules on silicon and, less often, its oxide and nitride, mostly weak ones, the mean differences from our values corrected to CCSD(T) were 8% (0.05 eV) for r²SCAN+rVV10, 10% for rev-vdW-DF2, 12% for ωB97M-V, 15% for RPBE-D3 and 17% for HSE06-D3. In 70 random cases, two searches that were at least as thorough as this one differed by over 0.05 eV in five (by up to 1.2 eV, or about 50%), and in a sixth only one of them found a minimum with the molecule whole. So a lower structure is missed in a few per cent or more. In 25 cases, 1.3 to 2 times the area moved the energy by 0.02 eV on average (1%), and 0.19 at most. In 27 cases on nine crystalline faces, a slab half as thick again moved it by 0.01 eV on average (1%) and 0.08 at most, but on rutile TiO₂(110) the thickness moved it by up to 0.3 eV (12%).", "adsorption_energy_eV": {"r²SCAN+rVV10": -1.33, "rev-vdW-DF2": -1.26, "RPBE-D3": -1.16, "HSE06-D3": -1.33, "ωB97M-V": -1.22}, "agreement": "The 5 functionals agree on the sign. They span 0.17 eV, or 13% of r²SCAN+rVV10's value.", "log10_of_the_desorption_rate_per_s": {"about": "Only an estimate, which takes the binding energy for the barrier. Its prefactor of 1e16 per second is assumed, and could be off by two or three powers of ten. Each 0.1 eV of error in the energy is about another, and r²SCAN+rVV10 mostly binds too strongly, so the true rate is probably higher, and may lie outside the range. A reaction may come first.", "150 °C": {"r²SCAN+rVV10": 0, "range_over_the_functionals": [0, 2]}, "300 °C": {"r²SCAN+rVV10": 4, "range_over_the_functionals": [4, 6]}}, "in_r²SCAN+rVV10": {"geometry": {"about": "A bond here is a distance within 0.4 Å of the sum of two covalent radii, or 0.3 Å with H.", "binding": "No atom of it is within bonding distance of the surface. It donates 1 hydrogen bond and accepts 3 hydrogen bonds.", "hydrogen_bonds_ang": [{"surface O–H···N": 1.52}, {"adsorbate O–H···O": 1.71}, {"surface O–H···O": 1.79}, {"surface O–H···O": 1.8}], "height_of_its_lowest_O_over_the_outermost_O_ang": 0.9, "its_most_changed_bonds_free_and_adsorbed_ang": {"C–O": [[1.429, 1.451]], "O–H": [[0.969, 0.988]], "C–N": [[1.455, 1.47], [1.454, 1.467], [1.466, 1.478]]}, "largest_move_in_the_slab_but_for_H_ang": {"O": 0.5}, "shortest_distance_to_its_periodic_images_ang": 7.03}, "parts_of_the_energy_eV": {"straining_the_slab": 0.56, "straining_the_adsorbate": 0.11, "joining_the_two_in_those_shapes": -2.0}, "rVV10's_term_within_the_whole_eV": -0.36, "bader_charges_e": {"net_on_the_adsorbate's_atoms": 0.14, "at_its_closest_bonds_before_and_after": {"adsorbate N (which had bonds to 3 C)": [-1.05, -1.06], "adsorbate H (which had bonds to 1 O)": [0.56, 0.63], "surface O (which had bonds to 1 H and 1 Si)": [-1.46, -1.51], "surface H (which had bonds to 1 O)": [0.62, 0.61]}}, "dipole_of_the_free_adsorbate_debye": 2.24, "shift_of_the_vacuum_level_on_adsorption_eV": -0.85, "other_relaxed_structures": [{"binding": "No atom of it is within bonding distance of the surface. It donates 1 hydrogen bond and accepts 2 hydrogen bonds.", "energy_from_the_same_zero_eV": -1.23}, {"binding": "No atom of it is within bonding distance of the surface. It accepts 2 hydrogen bonds.", "energy_from_the_same_zero_eV": -1.12}], "structure": {"about": "In Å, from the slab's nearest atom, with z along the outward normal.", "cell_ang": [[12.857, 0.0, 0.0], [-2.052, 12.692, 0.0], [0.0, 0.0, 29.0]], "adsorbate": ["C 0.47 -1.18 2.04", "N -0.62 -0.61 1.25", "C -1.48 -1.70 0.76", "C -1.41 0.39 1.99", "C -0.97 1.85 1.83", "C 0.50 2.11 2.15", "C -1.87 2.72 2.70", "O -1.24 2.28 0.47", "H 1.13 -0.39 2.41", "H 1.06 -1.86 1.42", "H 0.08 -1.74 2.90", "H -2.25 -1.30 0.10", "H -1.96 -2.24 1.58", "H -0.87 -2.41 0.19", "H -2.44 0.33 1.64", "H -1.42 0.13 3.06", "H 0.74 1.78 3.16", "H 1.15 1.61 1.44", "H 0.70 3.18 2.08", "H -1.65 3.77 2.52", "H -2.92 2.54 2.46", "H -1.71 2.51 3.76", "H -0.72 1.71 -0.15"], "nearest_atoms_of_the_slab": ["H 0.00 0.00 0.00", "O 0.35 0.56 -0.82", "H -0.23 3.67 -0.05", "H -2.60 3.22 -0.23", "O -3.67 -0.62 -1.85", "O 0.07 -3.78 -1.84", "O 0.43 4.34 -0.31", "O -3.17 3.74 -0.83", "O -2.50 1.71 -2.39", "Si 0.31 -0.06 -2.31", "O -1.19 -0.50 -2.75", "Si -1.21 -4.77 -1.93", "O -1.55 -5.45 -0.48", "O -5.22 -2.34 -0.49", "Si -2.65 0.17 -2.84", "O -2.52 -3.89 -2.29", "Si -4.94 -1.62 -1.93", "O 1.19 -1.42 -2.38", "H -5.04 -3.29 -0.46", "O 4.12 0.91 -0.43", "Si -3.33 3.10 -2.31", "H 3.81 0.00 -0.42", "Si 1.09 -2.97 -2.81", "O 0.91 1.05 -3.33", "O 0.72 3.66 -2.93", "Si 0.53 4.85 -1.83"]}}, "orbital_levels_from_the_vacuum_eV": {"about": "A thin slab's edges differ from a thick crystal's, and may be those of either face. An empty level within 1.2 eV of the vacuum is left out.", "r²SCAN+rVV10": {"clean_slab_over_the_whole_zone": {"highest_filled": -8.31, "lowest_empty": -1.59}, "free_adsorbate": {"highest_filled": -5.39}, "with_the_adsorbate_on_the_mesh": {"highest_filled": -6.29, "shares_of_those_on_the_adsorbate": [0.76]}}, "HSE06": {"clean_slab_over_the_whole_zone": {"highest_filled": -9.17, "lowest_empty": -1.4}, "free_adsorbate": {"highest_filled": -6.12}, "with_the_adsorbate_on_the_mesh": {"highest_filled": -7.0, "shares_of_those_on_the_adsorbate": [0.77]}}}, "runs_below": "They are those on the slab with its adsorbate, and any that ran out of memory. The references' had like inputs, and are left out with their warnings. The first steps were stopped after six on purpose, which the DFT code can call a failure.", "run_times": ["relaxations with a learned potential, and not DFT (135 atoms): 41 s on one shared H100.", "search for poses with the learned potential PET-MAD-S 1.6.0 and D3 (135 atoms): 1,454 s on 16 vCPUs (Intel Xeon).", "r²SCAN+rVV10 first steps from several poses in the DFT code, 3 runs (135 atoms): 252 to 609 s each on 8 vCPUs (AMD EPYC).", "r²SCAN+rVV10 relaxation, 4 runs (135 atoms): 52 to 356 s each on 8 vCPUs (AMD EPYC, Intel Xeon).", "run in the DFT code that needed more memory: 120 s on 8 vCPUs (AMD EPYC).", "r²SCAN+rVV10 single point (135 atoms): 143 s on 16 vCPUs (AMD EPYC).", "r²SCAN+rVV10 single point, 2 runs (135 atoms): 166 to 266 s each on 8 vCPUs (Intel Xeon).", "rev-vdW-DF2 and RPBE single points (135 atoms): 36 s on 8 vCPUs (AMD EPYC).", "HSE06 single point (135 atoms): 16 s on one H200.", "ωB97M-V single point (135 atoms): 21 s on one H200."]}